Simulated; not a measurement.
{"formula": "K2BaTa2O7", "space_group": "I4/mmm", "property": "lattice thermal conductivity", "of": {"temperature_K": 600}, "method": {"name": "the phonons' Boltzmann equation with three-phonon, four-phonon and isotope scattering, and wave-like tunnelling between branches, on forces from r²SCAN", "program": "The DFT code, phono3py 4.13 and FourPhonon 1.3, with our own scripts for the force constants", "known_error": "In our test of r²SCAN near 300 K on 7 crystals with such strongly damped phonons, it was typically a factor of 1.4 from the measured value, and mostly too low."}, "notes": ["The crystal is taken as perfectly ordered, and any mixing of its elements on one kind of site, as in a solid solution, would usually lower the conductivity, and greatly if their masses differ widely.", "The conductivity is a mean over directions, for the perfect lattice as it is at 0 K, whether or not that survives to this temperature.", "The force constants were fitted to the forces in 76 randomly displaced supercells, with Born charges found by perturbation theory with r²SCAN.", "The strongest bonds set the cubic forces' share, which says little of a loosely held atom.", "The carriers' medians are weighted by the heat that each mode carries, and that of the free path needn't be the product of the other two. These medians follow whichever modes still carry the heat, so more scattering can raise them.", "The carriers' speed along a direction is only its part that way, and the figures that name no direction are of the mean.", "Branches are counted from the lowest at each wavevector.", "The phonons' mesh has 726 wavevectors, and a listed mode's share of the heat is that of all its equivalent wavevectors together. The modes nearest Γ also stand for the longer waves that the mesh misses, so their shares, and those of the lowest frequencies, depend on the mesh. The four-phonon rates are sampled at random, so the lifetime and share of a mode that is scattered mostly that way can be far off.", "Tunnelling between branches is in the conductivity, and is left out of the shares of the heat and of the medians.", "An element's sites are numbered in the order in which the structure lists them.", "Wavevectors q are in the reciprocal axes of the conventional cell.", "The values leave out spin–orbit coupling.", "The remaining notes are on the crystal's structure and ground state.", "The gap in r²SCAN is typically 20 to 30% too narrow, by our tests."], "caution": "Some of these results are doubtful; see the notes after them.", "values": {"conductivity_W_per_m_K": 3.1, "conductivity_by_axis_W_per_m_K": {"a": 3.8, "b": 3.8, "c": 1.6}, "isotopically_pure_conductivity_W_per_m_K": 3.1, "conductivity_in_100_nm_grains_W_per_m_K": 2.6, "conductivity_by_axis_within_one_100_nm_grain_W_per_m_K": {"a": 3.4, "b": 3.4, "c": 1.0}, "frequency_below_which_heat_is_carried_in_100_nm_grains_cm-1": {"50%": 101, "90%": 368}, "percent_of_heat_by_the_lowest_three_branches_in_100_nm_grains": 45, "lattice_thermal_diffusivity_mm2_per_s": 1.2, "isochoric_heat_capacity_MJ_per_m3_K": 2.65, "heat_carriers": {"median_free_path_nm": 6.1, "median_speed_km_per_s": 2.6, "median_lifetime_ps": 2.3, "percent_of_heat_capacity_that_carries_half_the_heat": 2.1}, "heat_carriers_along_the_best_direction": {"median_speed_km_per_s": 2.3, "median_lifetime_ps": 1.9, "percent_of_heat_capacity_that_carries_half_the_heat": 1.9}, "heat_carriers_along_the_worst_direction": {"median_speed_km_per_s": 2.3, "median_lifetime_ps": 68, "percent_of_heat_capacity_that_carries_half_the_heat": 0.02}, "frequency_below_which_heat_is_carried_cm-1": {"50%": 81, "90%": 350}, "percent_of_heat_by_frequency_cm-1": {"0 to 50": 31, "50 to 100": 27, "100 to 150": 14, "150 to 200": 7, "200 to 250": 5, "250 to 300": 4, "300 to 350": 3, "350 to 400": 4, "400 to 450": 1, "over 450": 4}, "percent_of_heat_by_branch": {"1": 21, "2": 19, "3": 15, "4": 5, "5": 3, "6": 2, "7 to 36": 36}, "modes_that_carry_the_most_heat": [{"branch": 3, "at": "q = (1/11, 0, 1/3)", "equivalent_wavevectors": 8, "frequency_cm-1": 51, "speed_km_per_s": 5.6, "lifetime_ps": 7.5, "percent_of_heat": 4.0}, {"branch": 1, "at": "q = (0, 0, 1/3)", "equivalent_wavevectors": 2, "frequency_cm-1": 12, "speed_km_per_s": 2.3, "lifetime_ps": 230, "percent_of_heat": 3.6}, {"branch": 2, "at": "q = (0, 0, 1/3)", "equivalent_wavevectors": 2, "frequency_cm-1": 12, "speed_km_per_s": 2.3, "lifetime_ps": 230, "percent_of_heat": 3.6}, {"branch": 1, "at": "q = (1/11, 0, 0)", "equivalent_wavevectors": 4, "frequency_cm-1": 19, "speed_km_per_s": 3.0, "lifetime_ps": 34, "percent_of_heat": 3.5}, {"branch": 3, "at": "q = (1/11, 0, 0)", "equivalent_wavevectors": 4, "frequency_cm-1": 49, "speed_km_per_s": 6.1, "lifetime_ps": 7.9, "percent_of_heat": 3.2}, {"branch": 2, "at": "q = (1/11, 0, 1/3)", "equivalent_wavevectors": 8, "frequency_cm-1": 29, "speed_km_per_s": 3.0, "lifetime_ps": 12, "percent_of_heat": 1.9}, {"branch": 2, "at": "q = (1/11, 0, 0)", "equivalent_wavevectors": 4, "frequency_cm-1": 26, "speed_km_per_s": 3.2, "lifetime_ps": 12, "percent_of_heat": 1.4}, {"branch": 1, "at": "q = (1/11, 0, 1/3)", "equivalent_wavevectors": 8, "frequency_cm-1": 26, "speed_km_per_s": 2.9, "lifetime_ps": 9.3, "percent_of_heat": 1.3}], "heat_capacity_weighted_anharmonic_linewidth_percent_of_frequency": 4.7, "cubic_forces_at_classical_thermal_displacements_percent_of_harmonic": 21, "four_phonon_percent_of_heat_carrying_phonons_scattering": 18, "tunnelling_percent_of_conductivity": 18}, "structure": {"cell": {"a": 4.011, "c": 21.963}, "sites": [["K", "4e", 0, 0, 0.1932], ["Ba", "2a", 0, 0, 0], ["Ta", "4e", 0, 0, 0.401], ["O", "2b", 0, 0, 0.5], ["O", "4e", 0, 0, 0.3171], ["O", "8g", 0, 0.5, 0.0916]], "relaxed_in": "r²SCAN", "starting_structure": "a calculated one, made by putting other elements into a structure from the Materials Project or the Crystallography Open Database and relaxing it with the learned potential PET-OMat"}, "ground_state": {"method": "r²SCAN", "program": "dft", "energy_above_hull_meV_per_atom": 0, "magnetic_order": "none"}, "notes_on_the_results": {"notes": ["The conductivity would be 23% higher without four-phonon scattering, and 1% lower in the relaxation-time approximation.", "Our own correction for the longest sound waves, which phono3py's mesh samples poorly, gives 8% of the conductivity.", "The grains' walls are taken to scatter every phonon. The conductivity in grains includes 0.54 W/(m K) of tunnelling, which was calculated again with the walls' scattering added to the modes' widths. The values by axis within one grain include tunnelling.", "Tunnelling isn't calculated again for the mean values without four-phonon scattering and with one isotope of each element, but is held at 0.54 W/(m K).", "By the fitted force constants, the lowest optical mode at Γ is 70 cm⁻¹, moving the atoms mostly perpendicular to c, with 81% of its kinetic energy on Ta and 14% on K; and the lowest mode of the waves that double the cell, at the zone-boundary point q = (0, 0, 1), is 26 cm⁻¹, moving the atoms mostly perpendicular to c, with 54% of its kinetic energy on Ta, 23% on Ba and 16% on O (10% on O3). Under 40 cm⁻¹ the fit can be off by tens of cm⁻¹, and can hide a weak instability. A mode can be low because its atoms are heavy, so these shares needn't show which atom is held most loosely.", "At 600 K its phonons are strongly damped. Heat then also shifts their frequencies, which is left out, and can change the value by a third or more.", "A separate calculation of its harmonic spectrum, by frozen waves, found no imaginary mode at its own wavevectors."]}, "run_times": {"this_property": ["Drawing of randomly displaced supercells: 1 s on 4 vCPUs (Intel Xeon).", "r²SCAN single point, 38 runs: from 11 s (48 atoms, 6 k-points) to 50 s (36 atoms, 12 k-points) on 4 vCPUs, summing to 17 min.", "r²SCAN single point, 42 runs: from 5 s (48 atoms, 12 k-points) to 30 s (60 atoms, 10 k-points) on 16 vCPUs, summing to 7.2 min.", "r²SCAN DFPT permittivity and Born charges with their ground state (12 atoms, 100 k-points, further k-points of its own for the field's response): 13 s on 16 vCPUs (AMD EPYC).", "phono3py and FourPhonon, phonon Boltzmann transport with three-phonon scattering and randomly sampled four-phonon processes, after a fit of force constants to given forces (12 atoms, 726 three-phonon q-points): 4.0 min on 16 vCPUs (Intel Xeon).", "Together these used 4.2 vCPU-hours."]}}